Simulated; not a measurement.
{"formula": "ZnC2O4·2H2O", "space_group": "C2/c", "property": "orbital make-up of the electronic states", "method": {"name": "r²SCAN+rVV10, with Löwdin's projections of the states", "program": "our DFT code", "known_error": "In our tests on 61 crystals, our DFT code and VASP agreed within 0.05 eV on a centre and 1 point on a share nine times in ten, but another choice of orbitals often changes a share by 10 to 60% of itself, and typically moves a centre by 0.1 eV, or by 0.3 for an early metal's d and 0.7 for a metal's p."}, "notes": ["Our DFT code projects the states on free atoms' orbitals, made orthogonal by Löwdin's method, and our own script averages over energy, so counts and shares are approximate.", "A shell's centre is the mean energy of the middle 80% of its filled states, over all its element's atoms, and its marks are the means around their 10% and 90% points. Its count includes its share of the bonds, so a formally empty shell has one too.", "In our tests against measurement (in arXiv:1505.05245 and arXiv:2007.11150), r²SCAN put the d states of Zn and Cd 1.6 to 3.2 eV too high.", "Energies are from the valence-band top, and states are counted down to −12 eV, or −17 for Zn 3d. A shell may have gaps between its marks, so its centre is a mean and needn't be a level. Weight in a distant band can pull a mark far out, and the centre too.", "The shares of the highest filled and the lowest empty state are means over any states that are degenerate with them. Those within 0.3 eV can differ, since a flatter band nearby can outweigh that state.", "The rest of the states lies in shells that aren't named, such as most elements' outer s, or in no orbital, as between the atoms. Most metals' empty p shells aren't projected on, so their neighbours' counts and shares take in part of that weight.", "The remaining notes are on the crystal's structure and ground state.", "The gap in r²SCAN+rVV10 is typically 20 to 30% too narrow, by our tests."], "caution": "Some of these results are doubtful; see the notes after them.", "values": {"filled_shells": {"Zn 3d": {"electrons_per_atom": 10.0, "centre_eV": -3.82, "lower_mark_eV": -5.2, "upper_mark_eV": -1.8}, "H 1s": {"electrons_per_atom": 0.4, "centre_eV": -7.21, "lower_mark_eV": -8.3, "upper_mark_eV": -4.0}, "C 2p": {"electrons_per_atom": 1.9, "centre_eV": -6.56, "lower_mark_eV": -10.9, "upper_mark_eV": -2.8}, "O 2p": {"electrons_per_atom": 4.9, "centre_eV": -3.83, "lower_mark_eV": -7.7, "upper_mark_eV": -0.9}}, "shares_within_0.3_eV_of_the_valence_band_top_percent": {"O 2p": 78, "Zn 3d": 18, "C 2p": 1, "the rest": 2}, "shares_within_0.3_eV_of_the_conduction_band_bottom_percent": {"O 2p": 48, "C 2p": 46, "H 1s": 1, "the rest": 5}, "shares_of_the_highest_filled_state_percent": {"O 2p": 80, "Zn 3d": 19, "the rest": 1}, "shares_of_the_lowest_empty_state_percent": {"O 2p": 46, "C 2p": 46, "H 1s": 2, "the rest": 7}}, "structure": {"cell": {"a": 11.032, "b": 5.413, "c": 9.4, "beta": 124.39}, "sites": [["Zn", "4e", 0, 0.0595, 0.25], ["H", "8f", 0.1687, 0.1533, 0.1446], ["H", "8f", 0.2309, 0.378, 0.6525], ["C", "8f", 0.0511, 0.4388, 0.8502], ["O", "8f", 0.0886, 0.2325, 0.9233], ["O", "8f", 0.0884, 0.3548, 0.4242], ["O", "8f", 0.1854, 0.052, 0.2404]], "relaxed_in": "r²SCAN+rVV10", "starting_structure": "a measured one from the Crystallography Open Database"}, "ground_state": {"method": "r²SCAN+rVV10", "program": "our DFT code", "energy_above_hull_meV_per_atom": 36, "magnetic_order": "none"}, "notes_on_the_results": {"notes": ["What a shell has below the lowest energy that is counted, as in the 2s bands of N, O and F, is left out, so its count can be short. That limit may run through a band here, so the marks and centres of C 2p may depend on it.", "The remaining notes are on the crystal's structure and ground state.", "Its volume ends 7% smaller and its cell's a ends 6% shorter than in the measured structure from which it began. The calculation leaves out thermal and zero-point expansion."]}, "run_times": {"this_property": ["Our DFT code, r²SCAN+rVV10 single point with density of states (26 atoms, 6×6×6 k-mesh, 12×12×12 k-mesh for the density of states): 54 s on 16 vCPUs (AMD EPYC)."]}}